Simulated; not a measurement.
{"formula": "Er2ReB6", "space_group": "Pbam", "property": "surface energy and work function", "of": {"face": "(1 0 0)", "termination": "B, with half a plane of B at 0.39 Å and Er at 1.05 Å beneath it as cut"}, "method": {"name": "r²SCAN on a slab", "program": "our DFT code", "known_error": "In our r²SCAN tests, work functions were 0.2 eV too low on average and up to 0.7 (37 faces of 16 crystals), and five elements' mean surface energies within 21% of measurement; compounds' are untested."}, "notes": ["The surface stress is rough: in our test on one face of a metal, it went from 0.8 to 1.9 N/m with the mesh and the thickness.", "The cut isn't flat, but goes round some atoms.", "The cut breaks 47.8 Er–B (2.58 to 2.81 Å), 9.6 B–B (1.83 to 1.86 Å), 9.6 Er–Er (3.47 to 3.50 Å) and 9.6 Er–Re (2.83 to 3.18 Å) bonds per nm², for the two new faces together.", "The slab is bare and stoichiometric. A learned potential (PET-OMat) chose its cut and starting positions, from which r²SCAN relaxed it. A reconstruction may have been missed, and no other thickness was tried.", "The values leave out spin–orbit coupling.", "The remaining notes are on the crystal's structure and ground state.", "Er is calculated as trivalent, with its 4f electrons held in the core, so their moment and levels are left out. Its PAW file is pslibrary's, regenerated with an added f projector that was set by agreement with VASP.", "The ground state's values with spin–orbit coupling are our DFT code's without it, plus the changes that VASP finds in r²SCAN, since our DFT code can't add it with our PAW files that hold 4f electrons in the core."], "values": {"surface_energy_J_per_m2": 2.84, "work_function_eV": 4.09, "tensile_surface_stress_averaged_over_directions_N_per_m": 1.3, "outer_atoms_move_out_from_slab_middle_A": {"B": -0.33}}, "structure": {"cell": {"a": 9.108, "b": 11.468, "c": 3.646}, "sites": [["Er", "4g", 0.0573, 0.1302, 0], ["Er", "4g", 0.1766, 0.414, 0], ["Re", "4g", 0.1384, 0.6793, 0], ["B", "4h", 0.0183, 0.2882, 0.5], ["B", "4h", 0.0531, 0.5669, 0.5], ["B", "4h", 0.0999, 0.9721, 0.5], ["B", "4h", 0.1306, 0.8148, 0.5], ["B", "4h", 0.208, 0.2351, 0.5], ["B", "4h", 0.2493, 0.5812, 0.5]], "relaxed_in": "r²SCAN", "starting_structure": "a calculated one from the Materials Project", "slab": {"atoms": 72, "thickness_A": 18.2, "surface_cell": {"a": 3.65, "b": 11.47, "gamma": 90.0}}}, "ground_state": {"method": "r²SCAN", "program": "our DFT code", "energy_above_hull_meV_per_atom": 0, "magnetic_order_without_4f_moments": "none"}, "run_times": {"this_property": ["The learned potential PET-OMat, first guess at the structure, which DFT may not use (36 atoms): 12 s on 4 vCPUs (AMD EPYC).", "The learned potential PET-OMat, screening and relaxations of candidate slabs, 4 runs: from 48 s (at most 112 atoms, 1 face) to 6.8 min (at most 200 atoms, 8 faces) on 16 vCPUs, summing to 12 min.", "Our DFT code, r²SCAN relaxation in a fixed cell, 3 runs (cell with vacuum): from 58 s (36 atoms, 40 k-points, 7 steps) to 11 min (180 atoms, 8 k-points, 15 steps) on 16 vCPUs (Intel Xeon), summing to 15 min.", "Our DFT code, r²SCAN single point, 6 runs: from 79 s (36 atoms, 600 k-points) to 6.6 min (36 atoms, 522 k-points) on 16 vCPUs (Intel Xeon), summing to 19 min.", "Together these used 12 vCPU-hours.", "These runs were for 3 cuts of its faces together."]}}